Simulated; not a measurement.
{"formula": "SrCuZn", "space_group": "P-6m2", "property": "relaxed structure and formation energy", "method": {"name": "r²SCAN", "program": "dft", "known_error": "On alloys and other crystals with few anions or none in our tests, it missed measured formation enthalpies by 0.05 eV per atom and volumes by 1.5% on average. Its competing phases and elements may have used any of our builds. Put on one zero, their energies agreed within 0.13 meV per atom in nine of ten, but about one magnetic run in fifty ended in another state."}, "notes": ["A learned potential took the relaxation's first steps, and DFT finished it. No distortion of lower symmetry was looked for, except any that an order of spins or orbitals brings, so the crystal may be unstable against one.", "The hull is built from a list of measured and predicted phases of these elements, in the same method. Most of those were relaxed by a learned potential and then loosely by DFT, which in a few left the potential's cell as it was.", "In our tests the cohesive energies of 22 transition metals missed by 0.4 eV per atom on average, and a compound carries its elements' errors in proportion.", "The states at the Fermi level are averaged over about 0.1 eV.", "The formation energy is relative to fcc Sr (ferromagnetic in r²SCAN, unlike the real metal; the moments lower that metal by about 8 meV per Sr atom), fcc Cu and hcp Zn."], "structure": {"cell": {"a": 4.33, "c": 4.367}, "sites": [["Sr", "1a", 0, 0, 0], ["Cu", "1d", "1/3", "2/3", 0.5], ["Zn", "1f", "2/3", "1/3", 0.5]], "relaxed_in": "r²SCAN", "before_relaxation": {"source": "a calculated one from the Alexandria database", "space_group": "P-6m2", "cell": {"a": 4.42, "c": 4.288}, "sites": [["Sr", "1a", 0, 0, 0], ["Cu", "1d", "1/3", "2/3", 0.5], ["Zn", "1f", "2/3", "1/3", 0.5]]}}, "values": {"formation_energy_eV_per_atom": -0.144, "energy_above_hull_meV_per_atom": 30, "cohesive_energy_eV_per_atom": 2.53, "band_gap_eV": 0.0, "states_at_fermi_level_per_eV_per_atom": 0.53, "unenhanced_sommerfeld_coefficient_mJ_per_K2_per_mol_of_atoms": 1.25, "density_g_per_cm3": 5.07, "volume_Å3_per_atom": 23.64, "magnetic_order": "none", "dimensions_of_bonding": 3, "is_polar": false, "nearest_neighbours_Å": {"Cu–Zn": 2.5, "Sr–Cu": 3.32}, "neighbours": {"Sr": "6 Cu at 3.32 Å and 6 Zn at 3.32 Å", "Cu": "3 Zn at 2.50 Å and 6 Sr at 3.32 Å", "Zn": "3 Cu at 2.50 Å and 6 Sr at 3.32 Å"}, "lowest_mixture_of_other_formulas": [{"formula": "SrCu2Zn", "space_group": "R-3m", "share_of_atoms": 0.667, "formation_energy_eV_per_atom": -0.161, "structure_is_from": "OQMD"}, {"formula": "SrZn", "space_group": "Pnma", "share_of_atoms": 0.333, "formation_energy_eV_per_atom": -0.201, "structure_is_from": "the Materials Project"}], "energy_above_that_mixture_meV_per_atom": 30}, "notes_on_the_results": {"notes": ["Learned potentials relaxed some other structures of this formula and put them higher, and DFT didn't calculate them. The nearest is in space group Imma, and is estimated to lie about 120 meV per atom higher.", "The relaxed crystal is itself among the listed phases, one from Alexandria.", "No lower state came from starting with parallel spins. The first, coarse run had moments, which died in the relaxation."]}, "run_times": {"relaxation_and_ground_state": ["The learned potential PET-MAD, first guess at the structure, which DFT may not use (3 atoms): 13 s on 4 vCPUs (AMD EPYC).", "r²SCAN single point, 4 runs (3 atoms): from 6 s (8×8×8 k-mesh, light settings) to 10 s (162 k-points, spin-polarised) on 4 vCPUs (AMD EPYC), summing to 33 s.", "r²SCAN relaxation, 2 runs (3 atoms, 9×9×9 k-mesh, spin-polarised, 4 steps): 15 to 19 s each on 4 vCPUs (AMD EPYC).", "r²SCAN relaxation (3 atoms, 3,840 k-points, 5 steps): 14 s on 16 vCPUs (AMD EPYC).", "r²SCAN single point with band energies (3 atoms, 9×9×9 k-mesh, bands at 236 k-points): 11 s on 4 vCPUs (AMD EPYC).", "Together these used 9.8 vCPU-minutes."]}}